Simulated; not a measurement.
{"step": "CCHCHC* → CHCHC* + C*", "face": "Ir(111)", "about": "Part of a network of reactions for the thermal atomic layer deposition of Ir on itself. The slab was cut from the crystal at rev-vdW-DF2's lattice (a = 3.859 Å), and is 11.1 Å thick, with its lowest 67% of atoms held. In rev-vdW-DF2's tests of this slab with Cl, CO and an adatom, a finer k-mesh than the energies' moved an energy of adsorption by up to 0.02 eV (1.0%), a wider cell (where the site was the same) by 0.05 eV (2.3%), and more held layers by 0.06 eV (2.9%), where the percentages are of those energies' mean size.", "method": "Plane-wave PAW DFT in our DFT code. rev-vdW-DF2 made the structures and vibrations, from starts that learned potentials proposed, and r²SCAN+rVV10, optB88-vdW and RPBE are single points on those structures. optB88-vdW is close kin to rev-vdW-DF2, so their agreement shows little, and RPBE has no dispersion, so it binds large fragments too weakly. A star marks what is adsorbed. Each fragment is alone in its cell on a clean face, where a film that grows is crowded and rough. Energies are electronic, with no zero-point energy unless they say so. The slab is Ir96, with its lowest 64 atoms held, in a cell of 1.03 nm² by 27.5 Å, with a dipole correction. Its k-mesh is 2×2 shifted for structures and 3×3 shifted for energies, which are extrapolated from a Gaussian smearing of 0.2 eV. Each energy had a search for lower electronic states. rev-vdW-DF2's also tested for a magnet, and the other methods have spin only where it found one. Wavenumbers are with the slab held still, so by the reduced mass the stretch of a bond to one of its atoms is too low, by up to about half where that atom is much the lighter. Reactants and products are each at their lowest found, and apart, from runs that aren't among those timed here. Atoms count as bonded within 1.22 times the sum of their covalent radii plus 0.1 Å, and hollows of different stacking aren't told apart.", "search": "The learned potential PET-MAD began 18 scans and 40 guesses with the bonds half made, and refined the lowest, which it also tried at 24 other places. Another learned potential climbed from 32 copies of the lowest tops. DFT tried 2 of the lowest paths, and a lower one may exist. Moves between sites and conformers are taken to be faster than the step. One calculator jumped between all these structures, which is the likely cause of any warning on its trajectory's energy.", "known_errors": ["Against 15 barriers of small molecules on Ru, Rh, Ir and NiAl, derived from measurements (three are those of functionals that match molecular beams, one of them RPBE), the mean absolute error was 0.41 eV (46% of the mean size) in rev-vdW-DF2, 0.50 (55%) in r²SCAN+rVV10, 0.35 (39%) in optB88-vdW and 0.16 (18%) in RPBE. On average rev-vdW-DF2 put the 7 from the gas 0.56 eV (77%) too low, the 5 splittings on the surface 0.29 eV (31%) too low and the 3 recombinations 0.28 eV (22%) too high. In rev-vdW-DF2, 29 differences between them of over 0.2 eV (0.87 on average) were 58% off, and 86% had the right sign. So rev-vdW-DF2 missed our pass mark (0.2 eV and 25%, with differences under 50% off and 85% right in sign). RPBE met it. Trends between faces are barely tested. No measured case had a halogen, a precursor or a large ligand, or was on Mo or a silicide.", "A random 162 steps were searched again on PET-MAD alone, about three times as hard and from another seed. In rev-vdW-DF2 its top was over 0.1 eV lower (about 14% of a typical barrier) in 24, and that much higher in 11. Only 10 of the lower ones were converged saddles that lead to the products, and those were at most 0.5 eV lower.", "As a test of the program alone, VASP made r²SCAN+rVV10 single points on the same structures for 1099 steps of smaller fragments without spin. Its barriers differed from our DFT code's by a mean 0.004 eV (0.6% of their mean size), and by at most 0.03."], "outcome": "The top is a saddle that was converged on DFT's forces, with a negative curvature along its mode. DFT relaxations from its two sides gave the structures before and after it. Those could stop at 0.05 eV/Å, so either may be a shelf and no true minimum.", "top_above_the_reactants_eV": {"rev-vdW-DF2": 1.65, "r²SCAN+rVV10": 1.69, "optB88-vdW": 1.65, "RPBE": 1.69, "range": "0.04 eV, 2% of their mean size (0.04 eV without RPBE)"}, "reaction_energy_eV": {"rev-vdW-DF2": 0.53, "r²SCAN+rVV10": 0.42, "optB88-vdW": 0.54, "RPBE": 0.57, "range": "0.15 eV, 29% of their mean size (0.12 eV without RPBE)", "signs": "agree"}, "rates": {"about": "By transition-state theory, at kT/h over the highest in free energy of the top and the two sides, with no tunnelling, diffusion or count of equivalent paths. Where two fragments meet, a constant is per site, and is to be multiplied by both coverages. The adsorbate's atoms vibrate harmonically on a rigid slab, with imaginary modes and those under 50 cm⁻¹ raised to that, which understates the entropy of what is loosely bound.", "°C": [200, 300, 400], "forward": {"rev-vdW-DF2_zero_point_change_to_the_top_eV": -0.07, "rev-vdW-DF2_prefactor_over_the_top_at_300_°C_per_s": "9.3e+12", "log10_rate_constant_per_s": {"rev-vdW-DF2": [-3.9, -0.9, 1.2], "r²SCAN+rVV10": [-4.4, -1.3, 0.9], "optB88-vdW": [-4.0, -0.9, 1.2], "RPBE": [-4.3, -1.2, 0.9], "range": [0.5, 0.4, 0.3], "range_without_RPBE": [0.5, 0.4, 0.3]}}, "backward": {"rev-vdW-DF2_zero_point_change_to_the_top_eV": -0.03, "rev-vdW-DF2_prefactor_over_the_top_at_300_°C_per_s": "6.9e+12", "log10_rate_constant_per_s": {"rev-vdW-DF2": [1.2, 3.2, 4.7], "r²SCAN+rVV10": [-0.4, 1.9, 3.6], "optB88-vdW": [1.2, 3.3, 4.7], "RPBE": [1.2, 3.3, 4.7], "range": [1.6, 1.4, 1.1], "range_without_RPBE": [1.6, 1.4, 1.1]}}}, "in_rev-vdW-DF2": {"apart": {"CCHCHC*": "C to 3 Ir (×2); C to 1 Ir (×2)", "C*": "C to 3 Ir", "CHCHC*": "C to 3 Ir; C to 1 Ir; C to 2 Ir"}, "along_the_path": {"before": {"eV_against_the_top_on_the_structures_mesh": -1.64, "parting_C4–C6_Å": 1.44, "bonded": "C to 3 Ir (×2); C to 1 Ir (×2)"}, "top": {"eV_against_the_top_on_the_structures_mesh": 0.0, "parting_C4–C6_Å": 2.13, "bonded": "C to 3 Ir (×2); C to 1 Ir (×2)"}, "after": {"eV_against_the_top_on_the_structures_mesh": -0.49, "parting_C4–C6_Å": 2.69, "bonded": "C to 3 Ir (×2); C to 1 Ir; C to 2 Ir"}}, "at_the_top": {"bonds_to_the_slab_Å": {"C1–Ir(s)": [1.99, 2.01, 2.08], "C2–Ir(s)": [2.25], "C4–Ir(s)": [2.07], "C6–Ir(s)": [1.93, 1.99, 2.02]}, "own_bonds_Å": {"C1–C2": 1.45, "C2–H3": 1.09, "C2–C4": 1.43, "C4–H5": 1.1}, "bader_charge_e": -0.78, "bader_charges_e": {"C1": -0.37, "C2": -0.04, "H3": 0.09, "C4": -0.12, "H5": 0.09, "C6": -0.41}, "work_function_eV": {"clean": 5.75, "with_it": 5.14}, "d_band_centre_of_the_bonded_atoms_when_clean_eV": -2.13, "largest_move_of_a_slab_atom_Å": 0.2, "wavenumbers_cm-1": "428i 255 308 419 435 509 514 529 563 694 749 870 1036 1124 1185 1288 3037 3062", "structure_Å": "C1 0.00 0.00 1.27; C2 -0.71 -0.88 2.17; H3 -1.28 -0.49 3.01; C4 -0.55 -2.29 1.99; H5 -0.97 -2.95 2.76; C6 1.44 -2.37 1.24; Ir(s) 1.43 -0.76 0.08; Ir(s) -0.03 1.63 0.12; Ir(s) -1.51 -0.79 0.07; Ir(s) -0.08 -3.18 0.19; Ir(s) 2.77 -3.20 0.10"}}, "run_times": ["a search for a fragment's poses with the learned potential PET-MAD (102 atoms): 221 s on 16 vCPUs (AMD EPYC).", "a search for a step's saddles with the learned potential PET-MAD (102 atoms): 492 s on 16 vCPUs (AMD EPYC).", "rev-vdW-DF2 search for a saddle and its ends in our DFT code, with the learned potential PET-MAD choosing the steps (102 atoms): 650 s on 16 vCPUs (AMD EPYC).", "rev-vdW-DF2 relaxation of a slab in our DFT code (96 atoms): 58 s on 16 vCPUs (AMD EPYC).", "rev-vdW-DF2 single point on a slab in our DFT code, with a search for lower electronic states, 3 runs (96 to 102 atoms): 30 to 457 s each on 16 vCPUs (AMD EPYC).", "r²SCAN+rVV10 single point on a slab in our DFT code, with a search for lower electronic states, 2 runs (96 to 102 atoms): 204 to 206 s each on 16 vCPUs (AMD EPYC).", "optB88-vdW single point on a slab in our DFT code, with a search for lower electronic states, 2 runs (96 to 102 atoms): 52 to 76 s each on 16 vCPUs (AMD EPYC).", "RPBE single point on a slab in our DFT code, with a search for lower electronic states, 2 runs (96 to 102 atoms): 39 to 50 s each on 16 vCPUs (AMD EPYC).", "searches for saddles and their ends with a learned potential, and not DFT (102 atoms): 10 s on one shared H100.", "rev-vdW-DF2 force constants of an adsorbate by finite differences in our DFT code (102 atoms): 1,220 s on 16 vCPUs (AMD EPYC)."]}